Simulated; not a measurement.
{"formula": "InSb4F13", "space_group": "I-4", "property": "large polarons", "method": {"name": "r²SCAN, by Fröhlich's model and Feynman's solution of it, from the band masses, the Born charges and the vibrations at Γ", "program": "dft", "known_error": "In our tests on six simple semiconductors and halides, the electrons' coupling lay within 20% of the value that follows from measurements in five (listed by Devreese, arXiv:cond-mat/0004497) and was half of it in CuCl (whose measured phonon we took from memory), and holes, edges of d or f bands and compounds of Pb, Bi or Po weren't tested."}, "notes": ["Spin–orbit coupling is left out. Where an edge is made of the levels of In or Sb, other than s levels, it can change that carrier's mass severalfold, and the other values change with the mass.", "Masses are in electron masses, at the polar phonons' energy from each band edge, and α is the Fröhlich coupling. The model leaves out short-range forces, which can trap a carrier whatever its α.", "Here k is in the reciprocal vectors of the cell that is given.", "The remaining notes are on the crystal's structure and ground state.", "The gap of a halide in r²SCAN is typically 25 to 35% too narrow, by our tests."], "caution": "Some of these results are doubtful; see the notes after them.", "structure": {"cell": {"a": 9.563, "c": 6.526}, "sites": [["In", "2a", 0, 0, 0], ["Sb", "8g", 0.0228, 0.2999, 0.4968], ["F", "2c", 0, 0.5, 0.25], ["F", "8g", 0.0715, 0.8494, 0.6578], ["F", "8g", 0.082, 0.3686, 0.9022], ["F", "8g", 0.0996, 0.7658, 0.2787]], "relaxed_in": "r²SCAN", "starting_structure": "a guess, made by putting other elements into another crystal's structure, and relaxing or resizing it with learned potentials"}, "values": {"electron_frohlich_coupling": null, "electron_polaron_binding_meV": null, "electron_polaron_mass_m_e": null, "hole_frohlich_coupling": null, "hole_polaron_binding_meV": null, "hole_polaron_mass_m_e": null, "mean_longitudinal_polar_phonon_meV": null}, "ground_state": {"method": "r²SCAN", "program": "dft", "energy_above_hull_meV_per_atom": 44, "magnetic_order": "none"}, "notes_on_the_results": {"notes": ["A polar vibration is so soft that the coupling depends on small errors in the forces. The lowest polar one lies at 15 cm⁻¹, and its kinetic energy is 43% In, 37% F and 20% Sb. Adding (2.5 meV)² to the square of each vibration's energy changes the coupling by more than our limit of 8%.", "ε∞ is 2.86 and ε₀ is too large to be sure of, and 1/ε∞ − 1/ε₀, as a mean over directions, is 0.331. The longitudinal polar modes that screen most lie between 8 and 71 meV. One mean stands for them only roughly. Of all this, only ε∞ counts as a value.", "Electrons, at the zone-boundary point k = (1, 0, 0): the conductivity mass is 1.3, and α uses ⟨√m⟩² = 1.3. Summed over the polar modes, α is 9.69, and with a mean phonon of 26 meV the length √(ħ/2mω) is 10.6 Å. The polaron is bound by 329 meV, and its mass is 160. The polaron's binding and mass are unsure, since so strongly coupled a carrier may well trap itself and hop, which a large polaron's model doesn't describe. None of these numbers for the electrons counts as a value, since they rest on that soft vibration.", "Holes, at Γ: the conductivity mass is 5.9, and α uses ⟨√m⟩² = 7.3. Summed over the polar modes, α is 22.53, and with a mean phonon of 26 meV the length √(ħ/2mω) is 4.5 Å. The polaron is bound by 1470 meV, and its mass is 100000. With the band's anisotropy, the coupling is taken to add to the polaron's mass as α = 30.88 would in a round band. By direction and band, the masses run from about 3.7 to 45 or more, so one mass stands for them only roughly. The polaron's binding and mass are unsure, since so strongly coupled a carrier may well trap itself and hop, which a large polaron's model doesn't describe. None of these numbers for the holes counts as a value, since they rest on that soft vibration.", "The lowest vibration at Γ, at 15 cm⁻¹, is too near zero to tell whether the crystal would distort.", "The stiffness against its softest strain is too small, or too uncertain, to tell whether the structure is mechanically stable."]}, "run_times": {"this_property": ["r²SCAN DFPT Γ-point phonons, permittivity and Born charges with their ground state (18 atoms, 32 k-points, further k-points of its own for the field's response): 24 s on 16 vCPUs (AMD EPYC).", "r²SCAN single point with band energies, 2 runs (18 atoms, 32 k-points, bands at 49 k-points): 7 to 11 s each on 16 vCPUs (AMD EPYC).", "r²SCAN single point with band energies (18 atoms, 32 k-points, bands at 4 k-points): 15 s on 4 vCPUs (Intel Xeon).", "Together these used 12 vCPU-minutes."]}}